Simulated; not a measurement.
{"formula": "CrPO4", "space_group": "Pnma", "property": "effective masses", "method": {"name": "r²SCAN+U without spin–orbit coupling or phonons, as the bare bands' conductivity masses, averaged over each edge's carriers at 300 K", "program": "The DFT code and BoltzTraP2 26.3.1"}, "notes": ["A carrier's mass is the harmonic mean over directions.", "The distance to the next band is the least at one k-point, among the states within 0.1 eV of the edge.", "The moments are held in their order, which a real crystal may have lost at 300 K. Another order, even of nearly the same energy, can halve or double a heavy mass.", "These masses can depend strongly on the U, and with the same U two codes differed by a quarter in one of our tests. Real carriers in such a crystal may hop as small polarons, which are left out.", "Coordinates of k are in the reciprocal axes of the conventional cell.", "The remaining notes are on the crystal's structure and ground state.", "In our tests on oxides, the gap in r²SCAN with a U missed measured ones by 0.5 eV on average, and was about as often too wide as too narrow.", "r²SCAN+U can choose the wrong magnetic order, or give one to a crystal that really has none."], "caution": "Some of these results are doubtful; see the notes after them.", "values": {"electron_mass_mₑ": 9.2, "electron_masses_by_direction_mₑ": {"along b": 8.7, "along c": 8.9, "along a": 10}, "electron_density_of_states_mass_mₑ": 18, "effective_density_of_conduction_states_at_300_K_per_cm3": 1.9e+21, "conduction_bottom_at": "near k = (0.08, 0.32, 0.2)", "distance_to_the_next_conduction_band_of_its_spin_eV": 0.0, "hole_mass_mₑ": 6.8, "hole_masses_by_direction_mₑ": {"along c": 4.3, "along a": 6.2, "along b": 22}, "hole_density_of_states_mass_mₑ": 9.5, "effective_density_of_valence_states_at_300_K_per_cm3": 7.3e+20, "valence_top_at": "near k = (0, 0.19, 0.49)", "distance_to_the_next_valence_band_of_its_spin_eV": 0.0}, "structure": {"cell": {"a": 8.623, "b": 6.275, "c": 4.674}, "sites": [["Cr", "4a", 0, 0, 0], ["P", "4c", 0.1767, 0.25, 0.4776], ["O", "4c", 0.1183, 0.25, 0.7962], ["O", "4c", 0.3587, 0.25, 0.4419], ["O", "8d", 0.1228, 0.0468, 0.3364]], "relaxed_in": "r²SCAN+U (U = 1 eV on Cr)", "starting_structure": "a calculated one from the Alexandria database"}, "ground_state": {"method": "r²SCAN+U", "program": "dft", "energy_above_hull_meV_per_atom": 13, "magnetic_order": "antiferromagnetic"}, "notes_on_the_results": {"notes": ["The remaining notes are on the crystal's structure and ground state.", "The crystal lies 13 meV per atom above another structure of this formula, a measured one (COD 1544344) in space group Imma."], "on_the_method": {"known_error": "We have no test on magnets or on bands as narrow as its electrons' and holes', whose masses depend strongly on the functional and the U, and whose real carriers often hop as small polarons."}}, "run_times": {"this_property": ["r²SCAN+U single point with band energies, 6 runs (24 atoms, 144 k-points, spin-polarised): from 11 s (bands at 2 k-points) to 60 s (bands at 293 k-points) on 16 vCPUs (AMD EPYC), summing to 3.9 min.", "BoltzTraP2, band interpolation and Boltzmann transport (24 atoms, 14 bands, 466 irreducible k-points): 7 s on 4 vCPUs (Intel Xeon).", "Together these used 63 vCPU-minutes."]}}